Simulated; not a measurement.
{"formula": "ScHf4Fe5", "space_group": "P4/mmm", "property": "Bader charges", "method": {"name": "r²SCAN, with Bader's analysis of the density", "program": "our DFT code", "known_error": "In our tests on over 100 crystals, our DFT code's and VASP's mean charges of an element differed by 0.01 e in the median, and by about 0.3 e at most, in perchlorates, where our DFT code's match a calculation with all the electrons."}, "notes": ["Sites are numbered by element in the order of the structure's list, and are given only where an element's atoms differ by 0.05 e or more.", "A Bader charge is not an oxidation state: in a salt it's usually smaller, and in an alloy it also counts how the atoms share the space.", "Our own script averages the atoms' charges, and gives any maximum of the density on a bond between two like atoms of a non-metal or metalloid to those atoms.", "Electrons between the atoms, as in an electride, count as an atom's unless the density has a maximum there.", "The values leave out spin–orbit coupling.", "The remaining notes are on the crystal's structure and ground state.", "r²SCAN puts the magnetic metals Cr, Fe and Co too low in energy beside many of their compounds, so one that has been made can seem unstable, most of all where that element is among its competing phases."], "values": {"mean_charges_e": {"Sc": 1.43, "Hf": 1.32, "Fe": -1.34}, "charges_of_unlike_sites_e": {"Fe1": -1.31, "Fe2": -1.4, "Fe3": -1.29}, "mean_basin_volumes_Å3": {"Sc": 10.5, "Hf": 13.5, "Fe": 17.4}}, "structure": {"cell": {"a": 3.118, "c": 15.596}, "sites": [["Sc", "1a", 0, 0, 0], ["Hf", "2g", 0, 0, 0.1977], ["Hf", "2g", 0, 0, 0.3994], ["Fe", "1d", 0.5, 0.5, 0.5], ["Fe", "2h", 0.5, 0.5, 0.1046], ["Fe", "2h", 0.5, 0.5, 0.3018]], "relaxed_in": "r²SCAN", "starting_structure": "a calculated one from the Alexandria database"}, "ground_state": {"method": "r²SCAN", "program": "our DFT code", "energy_above_hull_meV_per_atom": 112, "magnetic_order": "none"}, "run_times": {"this_property": ["Our DFT code, r²SCAN single point with Bader charges (10 atoms, 576 k-points): 36 s on 4 vCPUs (AMD EPYC)."]}}